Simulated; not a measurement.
{"formula": "UH12C8O6", "space_group": "P-1", "property": "large polarons", "method": {"name": "r²SCAN+rVV10, by Fröhlich's model and Feynman's solution of it, from the band masses, the Born charges and the vibrations at Γ, with the response to a field in r²SCAN", "program": "dft", "known_error": "In our tests on six simple semiconductors and halides, the electrons' coupling lay within 20% of the value that follows from measurements in five (listed by Devreese, arXiv:cond-mat/0004497) and was half of it in CuCl (whose measured phonon we took from memory), and holes, edges of d or f bands and compounds of Pb, Bi or Po weren't tested."}, "notes": ["Spin–orbit coupling is left out. Where an edge is made of the levels of U, other than s levels, it can change that carrier's mass severalfold, and the other values change with the mass.", "Masses are in electron masses, at the polar phonons' energy from each band edge, and α is the Fröhlich coupling. The model leaves out short-range forces, which can trap a carrier whatever its α.", "Here k is in the reciprocal vectors of the cell that is given.", "The remaining notes are on the crystal's structure and ground state.", "The gap in r²SCAN+rVV10 is typically 20 to 30% too narrow, by our tests.", "With spin–orbit coupling a gap in r²SCAN+rVV10 is usually too narrow, so it needn't be nearer the real one than the gap without."], "caution": "Some of these results are doubtful; see the notes after them.", "structure": {"cell": {"a": 4.365, "b": 5.372, "c": 10.487, "alpha": 80.05, "beta": 80.95, "gamma": 85.37}, "sites": [["U", "1a", 0, 0, 0], ["H", "2i", 0.1954, 0.7815, 0.6845], ["H", "2i", 0.2144, 0.5681, 0.3398], ["H", "2i", 0.213, 0.1805, 0.5163], ["H", "2i", 0.2975, 0.5913, 0.5626], ["H", "2i", 0.3056, -0.0017, 0.3908], ["H", "2i", 0.3145, 0.3812, 0.2198], ["C", "2i", 0.3932, 0.6966, 0.6264], ["C", "2i", 0.4092, 0.096, 0.456], ["C", "2i", 0.416, 0.4822, 0.2838], ["C", "2i", 0.4157, 0.3063, 0.8027], ["O", "2i", 0.0502, 0.738, 0.9161], ["O", "2i", 0.149, 0.2553, 0.7877], ["O", "2i", 0.4654, 0.8295, 0.1016]], "relaxed_in": "r²SCAN+rVV10", "starting_structure": "a measured one from the Crystallography Open Database"}, "values": {"electron_frohlich_coupling": null, "electron_polaron_binding_meV": null, "electron_polaron_mass_m_e": null, "hole_frohlich_coupling": 3.25, "hole_polaron_binding_meV": 148, "hole_polaron_mass_m_e": 4.6, "mean_longitudinal_polar_phonon_meV": 45}, "ground_state": {"method": "r²SCAN+rVV10", "program": "dft", "energy_above_hull_meV_per_atom": 107, "magnetic_order": "none"}, "notes_on_the_results": {"notes": ["Those differ slightly, which adds to the error of any difference between the runs, and can by itself fail a check.", "ε∞ is 2.89 and ε₀ is 4.20, and 1/ε∞ − 1/ε₀, as a mean over directions, is 0.103. The longitudinal polar modes that screen most lie between 19 and 180 meV. One mean stands for them only roughly.", "Electrons, at Γ: by our interpolation, one of their bands is flat, or curves the other way, in some direction, so no mass is given, and the model isn't applied.", "Holes, at the zone-boundary point k = (0, 0, 0.5): the conductivity mass is 1.6, and α uses ⟨√m⟩² = 2.6. Summed over the polar modes, α is 3.25, and with a mean phonon of 44 meV the length √(ħ/2mω) is 5.8 Å. The polaron is bound by 148 meV, and its mass is 4.6. With the band's anisotropy, the coupling adds to the polaron's mass, to first order, as α = 4.71 would in a round band. By direction and band, the masses run from about 0.62 to 35 or more, so one mass stands for them only roughly. So heavy a carrier, with so short a length, may really be a small polaron, which this model doesn't describe. Many carriers would lie further from the edge than the band was followed, so the conductivity mass and the polaron's mass are rough. Another valley at a point near k = (0.52, 0.03, 0.25), 0.05 eV further from the gap, is left out. At 0.59 Å⁻¹ from this edge the band is still within 0.03 eV of it, so these carriers' values are rough.", "Each band within 0.12 eV of an edge is calculated out to 0.4 Å⁻¹ from it, and interpolated smoothly between the calculated directions. The conductivity mass is from the carriers' mean squared speed in those bands, by Boltzmann's weights. Their kT is set to two fifths of the phonons' energy, so that a parabolic band's current would be carried at that energy.", "For the coupling and the range of masses, a band is taken as a parabola in each direction, which understates α and the polaron's mass where it flattens further out. Where it doesn't reach the phonons' energy, the parabola is fitted where it comes nearest to that, and is rough. In the coupling, a split-off band counts by its Boltzmann factor at 300 K, or is left out if it's over 0.04 eV away and flat in some direction. A polaron's mass is the conductivity mass times the factor that Feynman's whole solution gives for the ellipsoid that best fits its band.", "The remaining notes are on the crystal's structure and ground state.", "Its volume ends 6% smaller than in the measured structure from which it began. The calculation leaves out thermal and zero-point expansion."]}, "run_times": {"this_property": ["r²SCAN+rVV10 finite-difference Γ-point phonons with their ground state (27 atoms, 60 k-points): 28 min on 16 vCPUs (AMD EPYC).", "r²SCAN DFPT permittivity and Born charges with their ground state (27 atoms, 60 k-points, 144-point k-mesh for the field's response in a reduced basis, 400-point k-mesh for the sum of the electric susceptibility): 2.1 min on 16 vCPUs (Intel Xeon).", "r²SCAN+rVV10 single point with band energies, 8 runs (27 atoms, 48 k-points): from 5 s (bands at 7 k-points) to 11 s (bands at 60 k-points) on 16 vCPUs, summing to 68 s.", "r²SCAN+rVV10 single point with band energies (27 atoms, 48 k-points, bands at 190 k-points): 57 s on 4 vCPUs (Intel Xeon).", "Together these used 8.4 vCPU-hours."]}}